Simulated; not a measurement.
{"formula": "Ta2Nb3Ru3", "space_group": "R3m", "property": "orbital make-up of the electronic states", "method": {"name": "r²SCAN, with Löwdin's projections of the states", "program": "our DFT code", "known_error": "In our tests on 61 crystals, our DFT code and VASP agreed within 0.05 eV on a centre and 1 point on a share nine times in ten, but another choice of orbitals often changes a share by 10 to 60% of itself, and typically moves a centre by 0.1 eV, or by 0.3 for an early metal's d and 0.7 for a metal's p."}, "notes": ["Our DFT code projects the states on free atoms' orbitals, made orthogonal by Löwdin's method, and our own script averages over energy, so counts and shares are approximate.", "A shell's centre is the mean energy of the middle 80% of its filled states, over all its element's atoms, and its marks are the means around their 10% and 90% points. Its count includes its share of the bonds, so a formally empty shell has one too.", "Energies are from the Fermi level, and states are counted down to −12 eV, or −17 for Ta 5d and Nb 4d. A shell may have gaps between its marks, so its centre is a mean and needn't be a level. Weight in a distant band can pull a mark far out, and the centre too.", "Densities of states are of both spins, and are converged to about 5%, except beside narrow peaks and in dips. Those at the Fermi level are averaged over about 0.1 eV, so beside a steep edge they take in its tail.", "The rest of the states lies in shells that aren't named, such as most elements' outer s, or in no orbital, as between the atoms. Most metals' empty p shells aren't projected on, so their neighbours' counts and shares take in part of that weight.", "These states are calculated without spin–orbit coupling, which would split Ta 5d."], "values": {"filled_shells": {"Ta 5d": {"electrons_per_atom": 3.7, "centre_eV": -3.15, "lower_mark_eV": -5.0, "upper_mark_eV": -1.1}, "Nb 4d": {"electrons_per_atom": 4.2, "centre_eV": -2.83, "lower_mark_eV": -5.1, "upper_mark_eV": -0.9}, "Ru 4d": {"electrons_per_atom": 7.2, "centre_eV": -3.45, "lower_mark_eV": -5.1, "upper_mark_eV": -1.6}}, "states_at_the_fermi_level_per_eV_per_atom": 0.36, "mean_states_per_eV_per_atom_in_ranges_from_the_fermi_level": {"−1.5 to 0 eV": 0.6, "−0.3 to 0 eV": 0.4, "0 to 0.3 eV": 0.63, "0 to 1.5 eV": 1.29}, "shares_at_the_fermi_level_percent": {"Nb 4d": 38, "Ru 4d": 30, "Ta 5d": 21, "the rest": 11}, "states_at_the_fermi_level_per_eV_per_atom_of_its_element": {"Ta 5d": 0.31, "Nb 4d": 0.36, "Ru 4d": 0.29}}, "structure": {"cell": {"a": 4.497, "c": 22.122}, "sites": [["Ta", "3a", 0, 0, 0], ["Ta", "3a", 0, 0, 0.4998], ["Nb", "3a", 0, 0, 0.1248], ["Nb", "3a", 0, 0, 0.2488], ["Nb", "3a", 0, 0, 0.7507], ["Ru", "3a", 0, 0, 0.3715], ["Ru", "3a", 0, 0, 0.625], ["Ru", "3a", 0, 0, 0.878]], "relaxed_in": "r²SCAN", "starting_structure": "a calculated one from the Alexandria database"}, "ground_state": {"method": "r²SCAN", "program": "our DFT code", "energy_above_hull_meV_per_atom": 7, "magnetic_order": "none"}, "notes_on_the_results": {"notes": ["Within 1.5 eV of the Fermi level the density of states, per eV and atom and averaged over about 0.1 eV, is highest (1.78) at +0.45 eV. Within 1.5 eV of the Fermi level it is lowest (0.31) at −0.65 eV."]}, "run_times": {"this_property": ["Our DFT code, r²SCAN single point with density of states (8 atoms, 9×9×9 k-mesh, 17×17×17 k-mesh for the density of states): 70 s on 16 vCPUs (Intel Xeon)."]}}